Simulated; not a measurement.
{"formula": "AgCuAl2Te4", "space_group": "I-4", "property": "thermal expansion", "method": {"name": "the quasi-harmonic approximation to first order (Grüneisen's relation), by finite displacements in r²SCAN+rVV10", "program": "The DFT code for the forces and stresses, with our own scripts for the phonons and their sums", "known_error": "In our test of r²SCAN on 31 insulators without moments, mostly simple and all bonded in three dimensions, the mean coefficient near 300 K was typically 9% from the measured one, and nine in ten were within 20%, while the seven whose axes were compared, all uniaxial, were typically 1 × 10⁻⁶/K off along an axis and 4 at worst, which a crystal that expands more may exceed."}, "notes": ["The phonons are frozen waves at 4 special wavevectors, in supercells of up to 32 atoms, with the crystal pulled and pushed by up to 0.8%.", "The modes and the stiffness are kept as at 0 K, so above 300 K a real crystal's coefficient usually rises further than these do.", "The full quasi-harmonic approximation, which lets the crystal soften as it swells and here, as a simplification, takes each frequency as a straight line in the strain, tends to overshoot in insulators.", "The listed modes are at the volume of 0 K, and their Grüneisen parameters are for pressure from all sides. A single mode's is less sure than a group's, above all at a low frequency.", "Left out are defects, melting and other changes of phase, and any anharmonicity beyond the modes' shift with strain.", "A mean coefficient is over the directions, and at one temperature unless a range is named. The bulk moduli are Reuss's bound. Those at 0 and 300 K are the static lattice's at those temperatures' volumes, so they have only the softening that comes from swelling. The modes are grouped by frequency, and their Grüneisen parameters are weighted by heat capacity. Those, the thermal pressures and any compliances are at the volume of 0 K with zero-point motion, and the mean coefficient is the thermal pressure over three times the modulus there.", "Wavevectors q are in the reciprocal axes of the conventional cell.", "The values leave out spin–orbit coupling.", "The remaining notes are on the crystal's structure and ground state.", "r²SCAN+rVV10 puts Cu's and Ag's filled d levels too high, so such a compound's gap is typically 0.6 to 1.1 eV too narrow, and can close.", "With spin–orbit coupling a gap in r²SCAN+rVV10 is usually too narrow, so it needn't be nearer the real one than the gap without."], "structure": {"cell": {"a": 6.16, "c": 12.05}, "sites": [["Ag", "2a", 0, 0, 0], ["Cu", "2c", 0, 0.5, 0.25], ["Al", "2b", 0, 0, 0.5], ["Al", "2d", 0, 0.5, 0.75], ["Te", "8g", 0.2372, 0.2445, 0.3692]], "relaxed_in": "r²SCAN+rVV10", "starting_structure": "a calculated one from the Open Quantum Materials Database"}, "values": {"mean_linear_expansion_at_300_K_1e-6_per_K": 7.9, "expansion_by_axis_at_300_K_1e-6_per_K": {"a": 10.6, "b": 10.6, "c": 2.5}, "thermal_pressure_by_axis_at_300_K_MPa_per_K": {"a": 1.3, "b": 1.3, "c": 1.1}, "compliances_at_0_K_per_TPa": {"S11 + S12": 17.1, "S13": -10.7, "S33": 27.5}, "mean_linear_expansion_by_temperature_1e-6_per_K": {"100 K": 4.5, "200 K": 7.1, "300 K": 7.9, "400 K": 8.2, "500 K": 8.4, "700 K": 8.5, "1000 K": 8.6, "1300 K": 8.6}, "mean_linear_expansion_from_300_to_1000_K_1e-6_per_K": 8.4, "fully_quasi_harmonic_expansion_at_300_K_1e-6_per_K": 8.3, "mean_gruneisen_parameter_at_300_K": 0.94, "mean_frequency_by_third_of_the_modes_cm-1": {"lowest": 54, "middle": 130, "highest": 270}, "gruneisen_parameter_by_third_of_the_modes": {"lowest": -0.5, "middle": 1.8, "highest": 1.7}, "part_of_mean_expansion_by_third_of_the_modes_1e-6_per_K": {"lowest": -1.5, "middle": 5.1, "highest": 4.4}, "thermal_pressure_at_300_K_MPa_per_K": 1.3, "zero_point_swelling_percent_of_volume": 0.4, "volume_at_300_K_Å3_per_atom": 28.82, "density_at_300_K_g_per_cm3": 5.3, "static_bulk_modulus_GPa": 54, "bulk_modulus_at_0_K_GPa": 54, "bulk_modulus_at_300_K_GPa": 53, "heat_capacity_at_constant_pressure_at_300_K_J_per_K_mol_atoms": 23.7, "specific_heat_at_300_K_J_per_g_K": 0.257, "calculated_wavevectors": [{"at": "q = (1/4, 0, 1/4)", "percent_of_zone": 25.0, "modes_as_cm-1_and_gruneisen_parameter": [[26, -0.4], [31, -0.5], [44, -0.9], [48, -0.8], [55, 0.7], [66, 0.2], [70, -0.4], [80, -0.4], [83, -0.2], [118, 1.8], [125, 1.7], [133, 1.9], [139, 1.8], [140, 1.8], [147, 1.6], [152, 2.6], [158, 2.7], [160, 2.6], [282, 1.41], [289, 1.59], [299, 1.43], [314, 1.2], [319, 1.24], [331, 1.09]]}, {"at": "q = (1/4, 0, 3/4)", "percent_of_zone": 25.0, "modes_as_cm-1_and_gruneisen_parameter": [[35, -0.9], [40, -0.9], [45, -0.9], [54, -0.5], [56, -0.3], [64, -0.8], [72, -0.6], [74, -0.4], [90, 1.0], [115, 1.3], [120, 1.9], [130, 2.3], [136, 1.8], [142, 2.0], [148, 1.7], [152, 2.7], [158, 2.7], [160, 2.6], [284, 1.49], [286, 1.61], [299, 1.28], [321, 1.28], [324, 1.13], [333, 1.08]]}, {"at": "q = (1/2, 1/4, 1/4)", "percent_of_zone": 25.0, "modes_as_cm-1_and_gruneisen_parameter": [[37, -1.3], [40, -1.1], [44, -0.5], [53, -0.5], [55, -0.3], [61, -0.5], [69, -0.1], [78, -0.1], [102, 1.4], [115, 1.4], [122, 1.4], [125, 1.7], [139, 1.9], [142, 2.0], [148, 1.9], [152, 2.6], [158, 2.6], [160, 2.6], [282, 1.42], [292, 1.56], [304, 1.35], [310, 1.25], [322, 1.22], [330, 1.11]]}, {"at": "q = (1/4, 1/2, 1/4)", "percent_of_zone": 25.0, "modes_as_cm-1_and_gruneisen_parameter": [[38, -1.2], [40, -0.9], [43, -0.7], [51, -0.5], [57, -0.4], [61, -0.3], [68, -0.2], [78, -0.1], [102, 1.4], [114, 1.5], [122, 1.6], [125, 1.4], [137, 2.1], [142, 1.9], [149, 1.7], [152, 2.7], [158, 2.6], [160, 2.6], [282, 1.43], [292, 1.55], [306, 1.36], [313, 1.2], [315, 1.23], [331, 1.13]]}]}, "ground_state": {"method": "r²SCAN+rVV10", "program": "dft", "energy_above_hull_meV_per_atom": 7, "magnetic_order": "none"}, "notes_on_the_results": {"notes": ["As a check, a set that samples the zone more coarsely (3 special wavevectors, in supercells of up to 32 atoms) gives a mean coefficient of 7.8 × 10⁻⁶/K and a mean Grüneisen parameter of 0.92, both at 300 K. Along an axis the two sets' coefficients differ by up to 1.2 × 10⁻⁶/K. Both sets were chosen by the learned potentials PET-OMAD and PET-MAD, which give 8.1 and 7.8 × 10⁻⁶/K for the mean coefficient at 300 K, on structures that the potentials relaxed and DFT didn't.", "In the coarser set of wavevectors, the Grüneisen parameters of the groups of modes differ by up to 0.07, and their mean frequencies by up to 1%.", "Modes with a negative Grüneisen parameter cancel 17% of what the rest adds to the mean coefficient. In the coarser set that share is 19%.", "In DFT the crystal has no imaginary mode at the wavevectors that were calculated for these numbers, near the volume that zero-point motion gives it. It is stable throughout the zone in the learned potentials PET-OMAD, PET-MAD and PET-OMat, on structures that the potentials relaxed and DFT didn't.", "A separate calculation of its harmonic spectrum, by frozen waves, found no imaginary mode at its own wavevectors."]}, "run_times": {"this_property": ["The learned potential PET-OMAD, relaxation, and quasi-harmonic phonons in supercells (8-atom unit cell): 82 s on 4 vCPUs (Intel Xeon).", "The learned potential PET-MAD, relaxation, and quasi-harmonic phonons in supercells (8-atom unit cell): 2.1 min on 4 vCPUs (Intel Xeon).", "The learned potential PET-OMat, relaxation, and quasi-harmonic phonons in supercells (8-atom unit cell): 83 s on 4 vCPUs (Intel Xeon).", "r²SCAN+rVV10 single point, 16 runs (8 atoms, 5×5×5 k-mesh): 17 to 35 s each on 4 vCPUs (Intel Xeon), summing to 7.0 min.", "r²SCAN+rVV10 single point, 484 runs (32 atoms): from 16 s (24 k-points) to 2.1 min (30 k-points) on 16 vCPUs, summing to 7.1 h.", "Together these used 115 vCPU-hours."]}}